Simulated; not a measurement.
{"formula": "Ba8Ag5Au", "space_group": "I-4", "property": "relaxed structure and formation energy", "method": {"name": "r²SCAN", "program": "dft", "known_error": "On alloys and other crystals with few anions or none in our tests, it missed measured formation enthalpies by 0.05 eV per atom and volumes by 1.5% on average. Its competing phases and elements may have used any of our builds. Put on one zero, their energies agreed within 0.13 meV per atom in nine of ten, but about one magnetic run in fifty ended in another state."}, "notes": ["A learned potential took the relaxation's first steps, and DFT finished it. No distortion of lower symmetry was looked for, except any that an order of spins or orbitals brings, so the crystal may be unstable against one.", "The values with spin–orbit coupling rest on a further run, with no atom moved. All the others leave it out.", "The hull is built from a list of measured and predicted phases of these elements, in the same method. Most of those were relaxed by a learned potential and then loosely by DFT, which in a few left the potential's cell as it was.", "In our tests the cohesive energies of 22 transition metals missed by 0.4 eV per atom on average, and a compound carries its elements' errors in proportion.", "The states at the Fermi level are averaged over about 0.1 eV.", "A label such as Ba1 counts that element's sites, in the structure's order.", "The formation energy is relative to bcc Ba, fcc Ag and fcc Au.", "Our list of phases has no other structure of this formula, so none was compared."], "values": {"formation_energy_eV_per_atom": -0.276, "energy_above_hull_meV_per_atom": 39, "cohesive_energy_eV_per_atom": 2.71, "band_gap_eV": 0.0, "states_at_fermi_level_per_eV_per_atom": 0.99, "unenhanced_sommerfeld_coefficient_mJ_per_K2_per_mol_of_atoms": 2.34, "density_g_per_cm3": 5.58, "volume_Å3_per_atom": 39.04, "magnetic_order": "none", "formation_energy_with_spin_orbit_eV_per_atom": -0.275, "band_gap_with_spin_orbit_eV": 0.0, "states_at_fermi_level_with_spin_orbit_per_eV_per_atom": 0.94, "dimensions_of_bonding": 3, "is_polar": false, "nearest_neighbours_Å": {"Ba–Au": 3.3, "Ba–Ag": 3.35}, "neighbours": {"Ba1": "1 Au at 3.30 Å, 5 Ag (2 at 3.35 to 3.37 and 3 at 3.80 to 3.83 Å) and 3 Ba (1 at 4.03, 1 at 4.08 and 1 at 4.15 Å)", "Ba2": "5 Ag (3 at 3.35 to 3.37 and 2 at 3.78 to 3.81 Å), 1 Au at 3.78 Å and 3 Ba (1 at 4.02, 1 at 4.03 and 1 at 4.08 Å)", "Ag1": "8 Ba (4 at 3.36 and 4 at 3.82 Å)", "Ag2": "8 Ba (4 at 3.35 to 3.37 and 4 at 3.78 to 3.83 Å)", "Au": "8 Ba (4 at 3.30 and 4 at 3.78 Å)"}, "lowest_mixture_of_other_formulas": [{"formula": "BaAg", "space_group": "Pnma", "share_of_atoms": 0.714, "formation_energy_eV_per_atom": -0.267, "structure_is_from": "the Materials Project"}, {"formula": "Ba3Au", "space_group": "P6_322", "share_of_atoms": 0.286, "formation_energy_eV_per_atom": -0.436, "structure_is_from": "our own calculations"}], "energy_above_that_mixture_meV_per_atom": 39}, "structure": {"cell": {"a": 10.285, "c": 10.333}, "sites": [["Ba", "8g", 0.0625, 0.1917, 0.3108], ["Ba", "8g", 0.0625, 0.3149, 0.9403], ["Ag", "2a", 0, 0, 0], ["Ag", "8g", 0.1237, 0.25, 0.6261], ["Au", "2c", 0, 0.5, 0.25]], "relaxed_in": "r²SCAN", "before_relaxation": {"source": "a calculated one from the Alexandria database", "space_group": "I-4", "cell": {"a": 10.375, "c": 10.413}, "sites": [["Ba", "8g", 0.0627, 0.1908, 0.3104], ["Ba", "8g", 0.0635, 0.3151, 0.9407], ["Ag", "2a", 0, 0, 0], ["Ag", "8g", 0.1238, 0.2504, 0.6259], ["Au", "2c", 0, 0.5, 0.25]]}}, "notes_on_the_results": {"notes": ["No lower state came from starting with parallel or opposed spins."]}, "run_times": {"relaxation_and_ground_state": ["The learned potential PET-MAD, first guess at the structure, which DFT may not use (14 atoms): 11 s on 4 vCPUs (AMD EPYC).", "r²SCAN single point, 2 runs (14 atoms): 29 s (4×4×4 k-mesh, light settings) and 36 s (3×3×3 k-mesh, spin-polarised) on 4 vCPUs.", "r²SCAN single point, 8 runs (spin-polarised, light settings): from 21 s (14 atoms, 4×4×4 k-mesh) to 95 s (28 atoms, 32 k-points) on 16 vCPUs (Intel Xeon), summing to 5.5 min.", "r²SCAN relaxation, 2 runs (14 atoms): 23 s (72 k-points, 5 steps) and 39 s (192 k-points, 3 steps) on 16 vCPUs (Intel Xeon).", "r²SCAN single point with band energies (14 atoms, 96 k-points, bands at 89 k-points): 46 s on 16 vCPUs (Intel Xeon).", "r²SCAN single point with density of states (14 atoms, 32 k-points, 256-point k-mesh for the density of states): 25 s on 16 vCPUs (Intel Xeon).", "r²SCAN+SOC single point with density of states (14 atoms, 32 k-points, 256-point k-mesh for the density of states): 93 s on 16 vCPUs (Intel Xeon).", "Together these used 2.5 vCPU-hours."]}}